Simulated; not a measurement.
{"formula": "Sr2InTaO6", "space_group": "C2/m", "property": "quasiparticle band gap", "method": {"name": "G₀W₀ from r²SCAN, without phonons or spin–orbit coupling, but for the values that name the coupling", "program": "dft", "known_error": "In our tests on 47 oxides of early transition metals, G₀W₀ from r²SCAN was nearly always too wide: by 0.3 eV on average against ten band gaps, and by 1.2 against 37 edges of absorption. With Ti, V or Cr that is probably partly because our basis is incomplete."}, "notes": ["For the gap with spin–orbit coupling, each band edge is moved as the coupling moves it in r²SCAN.", "Excitons absorb light below this gap: by some tens of meV in a covalent semiconductor, by up to several tenths of an eV in an oxide, and by 1 to 4 eV where molecular ions or separate groups, such as NO₂⁻ or VO₄³⁻, hold them.", "The DFT code gives the quasiparticle levels, and our own scripts extrapolate them in plane waves and k-points and interpolate them onto a denser mesh of k-points.", "Coordinates of k are in the reciprocal axes of the conventional cell."], "structure": {"cell": {"a": 9.923, "b": 5.746, "c": 5.785, "beta": 125.39}, "sites": [["Sr", "4i", 0.2495, 0, 0.7412], ["In", "2a", 0, 0, 0], ["Ta", "2d", 0, 0.5, 0.5], ["O", "4i", 0.261, 0, 0.1848], ["O", "8j", 0.0415, 0.2585, 0.3029]], "relaxed_in": "r²SCAN", "starting_structure": "a calculated one from the Materials Project"}, "values": {"band_gap_eV": 6.31, "gap_type": "indirect, but nearly direct", "valence_top_at": "near k = (0.71, 0, 0)", "conduction_bottom_at": "zone-boundary point k = (1, 0, 0)", "least_direct_gap_eV": 6.33, "least_direct_gap_at": "zone-boundary point k = (1, 0, 0)", "numerical_error_eV": 0.07, "quasiparticle_weight_at_valence_top": 0.77, "quasiparticle_weight_at_conduction_bottom": 0.82, "gap_between_the_same_states_in_r²SCAN_eV": 4.69, "gap_between_the_same_states_with_bare_exchange_eV": 14.9, "band_gap_with_spin_orbit_eV": 6.28, "least_direct_gap_with_spin_orbit_eV": 6.3}, "measured": ["Measured on Sr2TaInO6 (P21/c): band gap 3.84 eV (powder, diffuse reflectance)."], "ground_state": {"method": "r²SCAN", "program": "dft", "energy_above_hull_meV_per_atom": 0, "band_gap_eV": 4.68, "band_gap_with_spin_orbit_eV": 4.66, "magnetic_order": "none"}, "notes_on_the_results": {"notes": ["At their nearest, the two edges' k-points lie 0.22 Å⁻¹ apart.", "On 48 k-points, with the screening and the empty bands cut off at 100 eV, G₀W₀'s gap is an unconverged 6.07 eV. Extrapolating the mesh, from 16 and 48 points, changes that by −0.01 eV. Extrapolating the basis, by runs with harder PAW files and cutoffs of up to 260 eV on a coarser mesh, and by a remainder that is fitted to higher cutoffs in small cells, changes it by +0.25 eV. An edge lies between the mesh's points, where the correction is interpolated. The numerical error is about ±0.07 eV, mostly from the basis."]}, "run_times": {"this_property": ["G₀W₀@r²SCAN quasiparticle energies with their ground state, 5 runs (10 atoms): from 8 s (4 k-points, 346 bands, 100 eV screening cutoff) to 39 s (4 k-points, 1,332 bands, 260 eV screening cutoff) on 4 vCPUs (AMD EPYC), summing to 93 s.", "G₀W₀@r²SCAN quasiparticle energies with their ground state (10 atoms, 48 k-points, 346 bands, 100 eV screening cutoff): 15 s on 16 vCPUs (AMD EPYC).", "r²SCAN single point with band energies (10 atoms, 4×4×4 k-mesh, bands at 16 k-points): 9 s on 4 vCPUs (AMD EPYC).", "r²SCAN+SOC single point with band energies (10 atoms, 4×4×4 k-mesh, with a search for the band edges over many further k-points): 7 s on 16 vCPUs (AMD EPYC).", "Together these used 13 vCPU-minutes."]}}